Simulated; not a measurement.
{"formula": "C13H19NO3", "space_group": "P2_1", "property": "spin–orbit splittings at the band edges", "method": {"name": "r²SCAN with spin–orbit coupling", "program": "dft", "known_error": "In our tests on 11 semiconductors with no atom heavier than tellurium, r²SCAN's split-off energies were typically 5% under the measured ones (in Carrier and Wei, arXiv:cond-mat/0403409), while its gaps are usually too narrow, and its spin splittings have had only one test against measurement (Sakano et al., arXiv:1205.3005)."}, "notes": ["The bands, and so the gap, were made self-consistent with spin–orbit coupling, with no atom moved.", "Coordinates of k are in the reciprocal axes of the conventional cell.", "The remaining notes are on the crystal's structure and ground state.", "In a crystal of molecules, the gap in r²SCAN+rVV10 was typically 35 to 45% narrower than by G₀W₀ in our tests."], "structure": {"cell": {"a": 6.703, "b": 6.843, "c": 12.481, "beta": 91.95}, "sites": [["C", "2a", 0.0076, 0, 0.164], ["C", "2a", 0.0219, 0.1637, 0.3915], ["C", "2a", 0.0551, 0.215, 0.1907], ["C", "2a", 0.0949, 0.1815, 0.496], ["C", "2a", 0.1214, 0.2473, 0.3059], ["C", "2a", 0.1592, 0.5125, 0.9221], ["C", "2a", 0.1942, 0.9808, 0.7801], ["C", "2a", 0.2722, 0.284, 0.5179], ["C", "2a", 0.2827, 0.6771, 0.8759], ["C", "2a", 0.2916, 0.3574, 0.3301], ["C", "2a", 0.3692, 0.3762, 0.4347], ["C", "2a", 0.4544, 0.7515, 0.9463], ["C", "2a", 0.469, 0.8685, 0.3554], ["H", "2a", -0.0071, 0.4677, 0.0509], ["H", "2a", 0.0189, 0.1127, 0.5615], ["H", "2a", 0.0562, 0.4285, 0.766], ["H", "2a", 0.0705, 0.08, 0.7613], ["H", "2a", 0.1132, 0.5795, 0.6237], ["H", "2a", 0.1423, 0.7785, 0.0991], ["H", "2a", 0.1781, 0.2596, 0.1409], ["H", "2a", 0.2522, 0.9284, 0.7039], ["H", "2a", 0.2435, 0.3756, 0.9291], ["H", "2a", 0.3113, 0.0649, 0.822], ["H", "2a", 0.3453, 0.6204, 0.8012], ["H", "2a", 0.3696, 0.427, 0.2655], ["H", "2a", 0.3548, 0.7964, 0.402], ["H", "2a", 0.4059, 0.7963, 0.0249], ["H", "2a", 0.4363, 0.8461, 0.2704], ["H", "2a", 0.4331, 0.1369, 0.0447], ["H", "2a", 0.4693, 1.0247, 0.3731], ["H", "2a", 0.5055, 0.4579, 0.4496], ["H", "2a", 0.4737, 0.3772, 0.0899], ["O", "2a", 0.0862, 0.5682, 0.023], ["O", "2a", 0.181, 0.9023, 0.1336], ["O", "2a", 0.339, 0.2847, 0.6219], ["N", "2a", 0.1276, 0.8246, 0.849]], "relaxed_in": "r²SCAN+rVV10", "starting_structure": "a measured one from the Crystallography Open Database"}, "values": {"r²SCAN_gap_without_the_coupling_eV": 3.57, "r²SCAN_gap_with_the_coupling_eV": 3.57, "valence_top_at": "Γ", "conduction_bottom_at": "zone-boundary point k = (0.5, 0, 0)", "valence_spin_splitting_meV": 0, "valence_spin_splitting_coefficient_α_eV_Å": "under 0.05", "conduction_spin_splitting_meV": 0, "conduction_spin_splitting_coefficient_α_eV_Å": "under 0.05"}, "ground_state": {"method": "r²SCAN+rVV10", "program": "dft", "energy_above_hull_meV_per_atom": 171, "magnetic_order": "none"}, "notes_on_the_results": {"notes": ["Without the coupling, neither edge is a threefold level that lies clear of the other bands, so no split-off energy is given.", "Spins at the valence edge: the band's two branches lie within 1 meV of each other. Near Γ they have no splitting that is linear in k, or one with a coefficient under 0.05 eV Å.", "Spins at the conduction edge: the band's two branches lie within 1 meV of each other. Near the zone-boundary point k = (0.5, 0, 0) they have no splitting that is linear in k, or one with a coefficient under 0.05 eV Å.", "The remaining notes are on the crystal's structure and ground state.", "Its volume ends 5% smaller than in the measured structure from which it began. The calculation leaves out thermal and zero-point expansion."]}, "run_times": {"this_property": ["r²SCAN single point, 2 runs (72 atoms): 10 s (18 k-points) and 21 s (64 k-points) on 16 vCPUs (AMD EPYC).", "r²SCAN single point with band energies, 3 runs (72 atoms, 18 k-points): from 16 s (bands at 35 k-points) to 21 s (bands at 57 k-points) on 16 vCPUs (AMD EPYC), summing to 54 s.", "r²SCAN+SOC single point with band energies (72 atoms, 18 k-points, with a search for the band edges over many further k-points): 3.0 min on 16 vCPUs (AMD EPYC).", "Together these used 70 vCPU-minutes."]}}